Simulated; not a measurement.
{"material": "amorphous SiO₂/largely crystalline HfO₂ with an oxide layer of 75% Ga and 25% Be", "family": "dipole layers between amorphous silica and largely crystalline hafnia", "design": {"dopant": "Be", "codopant": "Ga", "share": 75}, "added_cations_1e14_per_cm2": {"Be": 1.81, "Ga": 5.44}, "method": "Learned potentials made this structure. NEP89 quenched the two films, and PET-MAD relaxed them, and then, with every mass set to 25 u, melted the middle of the stack at 5000 K, held it at 3200 K for 4.5 ps, cooled it to 1400 K in 9 ps and then to 100 K, and relaxed it. r²SCAN at 500 eV (PAW, Γ point, dipole correction) then relaxed it for up to 12 steps, towards 0.12 eV/Å. Atoms tagged 0 stayed where the potentials put them, and those tagged 2 moved as one body. The undoped stacks' and crystalline oxides' values were calculated beforehand in the DFT code, with the same PAW files. A threshold shift is the vacuum step of a blank, which is the same stack with a layer of HfO₂, less this stack's.", "check_against_measurements": "This method missed its check: for six elements, differences between mean shifts were 0.32 V off, where 0.25 was allowed and predicting no change gives 0.44. That supports a large change's direction, and not its size. The other quantities are unchecked. No measured shift was compared for Be. No measured shift was compared for Ga.", "limits": "There is no silicon channel, gate metal or fixed charge, and the layer was put at the interface by hand. The potentials have no explicit long-range electrostatics. PET-MAD's energies favour large dipoles more than r²SCAN's do, so it probably exaggerates differences between layers. The slab's free faces can set its gap. The melt's height is fixed by an assumed volume for each oxide, which the added thickness mostly repeats.", "note": "This is one small glass. Its step scatters from glass to glass by 0.6 to 1.2 V, depending on the layer, so only the mean of many is a prediction. A state's shares are as the DFT code divides it among the atoms, and another division would give other shares.", "zero_of_the_shifts": "The blank only adds HfO₂ to HfO₂, which should shift nothing, yet its vacuum step lies 0.26 ± 0.05 V from that of the stack with no layer, for an unknown cause. So the zero of these shifts is unsure by about that much, and those from the blank were mostly more negative than the measured ones.", "threshold_shift_of_all_cells_V": {"mean": 0.163, "standard_error": 0.08, "cells": 128, "mean_from_the_stack_with_no_layer": 0.428}, "r2SCAN": {"vacuum_step_hafnia_less_silica_eV": -2.104, "slab_gap_eV": 3.835, "highest_filled_state_shares": {"O": 0.95, "Si": 0.03, "Hf": 0.0, "Ga": 0.0, "Be": 0.02}, "lowest_empty_state_shares": {"O": 0.53, "Si": 0.02, "Hf": 0.26, "Ga": 0.19, "Be": 0.01}, "threshold_shift_V": 1.557, "largest_force_left_eV_per_angstrom": 0.081, "dopants": {"Be": {"effective_coordination_number": 2.91, "oxygen_bond_angstrom": 1.531, "share_of_its_oxygens_on_Si": 0.4, "share_of_its_oxygens_on_Hf": 0.2}, "Ga": {"effective_coordination_number": 4.45, "oxygen_bond_angstrom": 1.925, "share_of_its_oxygens_on_Si": 0.29, "share_of_its_oxygens_on_Hf": 0.47}}, "Si_O_Si_bridges": 43, "oxygens_on_one_Si": 10, "O_O_bonds": 0}, "structure_from_the_learned_potentials": {"cell_angstrom": [10.5, 10.5, 28.0], "elements": "O O Si Si O O O O O Si O O O Si Si Si O O Si O Si O O Si O Si O Si O O O O O O O Si Si O Si O Si Si Si O O O Si Si O Si O O O O Si O O Si O O O O O O Si O O O O O Si O Hf O O O O Hf Hf Hf O O O O O Hf O Hf O Hf O O O O Hf Hf O O Hf O O O Hf Hf Hf O O O O Hf O O Hf O O Hf Hf O O O O O O O O Hf O Hf O O O O Hf O O O Hf Hf O Hf O O Hf O O Ga Ga O Be O O Ga O Be O O O Ga O O O Ga Ga", "tags": "0101110001010011111010110011101101100000001000010100000110111011010100112212122211112121211122221212111212221122211211221221111211121221222112121111111111111111111", "positions_angstrom": [[4.548, 9.423, 6.219], [9.875, 3.433, 9.3], [1.286, 8.733, 8.828], [0.687, 2.516, 9.684], [5.696, 3.516, 12.669], [3.331, 0.958, 10.56], [8.358, 1.677, 8.389], [8.595, 7.397, 7.682], [8.01, 4.345, 7.494], [4.201, 6.281, 10.219], [7.079, 8.586, 5.729], [0.682, 1.449, 10.907], [4.397, 6.359, 8.606], [4.321, 5.8, 7.109], [5.26, 7.438, 12.536], [1.274, 10.475, 14.077], [8.668, 8.43, 10.143], [8.386, 9.553, 14.69], [9.536, 8.473, 14.243], [0.946, 1.65, 8.371], [9.322, 7.282, 9.17], [2.76, 8.645, 8.14], [5.864, 1.059, 9.576], [6.07, 3.981, 11.118], [8.089, 6.135, 5.503], [7.242, 4.876, 6.15], [0.21, 4.691, 11.412], [4.406, 1.792, 9.678], [2.454, 0.187, 15.196], [6.336, 0.711, 5.247], [4.364, 7.594, 11.172], [2.68, 5.819, 10.544], [6.229, 2.314, 7.286], [8.616, 5.237, 12.738], [2.62, 4.106, 12.495], [0.662, 1.818, 6.76], [0.393, 9.435, 6.153], [3.767, 2.085, 8.221], [6.037, 2.273, 5.689], [2.039, 2.406, 6.184], [8.977, 3.139, 7.958], [6.831, 1.205, 8.287], [1.897, 0.342, 11.073], [0.237, 0.528, 5.854], [6.647, 10.227, 7.666], [4.456, 2.57, 5.548], [3.451, 2.866, 6.804], [8.088, 8.559, 11.676], [1.895, 8.942, 5.711], [1.833, 4.58, 11.169], [9.952, 2.892, 6.675], [6.951, 3.549, 5.177], [3.434, 4.455, 7.086], [9.718, 8.455, 5.56], [8.378, 7.651, 6.095], [4.923, 3.189, 10.288], [1.935, 3.488, 9.963], [3.227, 8.516, 6.566], [7.647, 10.094, 11.926], [9.294, 7.231, 15.29], [1.998, 10.437, 12.618], [3.613, 6.975, 6.239], [7.676, 3.886, 10.839], [5.491, 5.466, 10.827], [6.135, 9.835, 6.169], [8.934, 5.939, 9.982], [0.512, 7.299, 9.005], [9.307, 8.116, 12.675], [0.296, 9.447, 7.766], [5.799, 5.492, 6.543], [9.04, 4.905, 11.231], [1.476, 9.54, 10.2], [1.589, 0.371, 21.293], [5.424, 9.125, 20.814], [9.455, 7.124, 18.318], [0.221, 0.375, 22.766], [1.345, 7.377, 19.182], [9.426, 2.121, 22.393], [1.589, 7.371, 21.292], [9.426, 9.119, 22.396], [1.31, 3.785, 19.213], [9.159, 2.036, 17.102], [6.53, 0.375, 19.179], [4.448, 6.063, 16.732], [5.469, 7.374, 22.772], [8.088, 7.638, 16.812], [8.281, 0.371, 22.821], [5.526, 5.75, 18.631], [2.701, 2.121, 21.009], [0.221, 5.441, 18.611], [1.306, 2.104, 16.99], [6.473, 7.473, 15.435], [0.222, 7.374, 22.766], [8.281, 3.872, 22.82], [4.174, 9.12, 22.397], [6.838, 7.371, 21.298], [7.087, 5.688, 17.269], [0.174, 5.627, 20.809], [5.354, 9.204, 15.292], [7.949, 2.121, 21.01], [4.106, 0.68, 18.226], [1.331, 0.392, 19.052], [8.108, 3.831, 17.397], [1.589, 3.871, 21.292], [5.309, 9.148, 18.67], [8.28, 7.37, 22.823], [5.47, 0.373, 22.771], [7.95, 5.622, 21.009], [9.235, 3.875, 19.041], [5.31, 2.255, 18.699], [7.952, 9.12, 21.01], [5.47, 3.873, 22.772], [4.173, 5.62, 22.398], [10.071, 4.553, 16.838], [9.303, 0.413, 19.11], [4.174, 2.12, 22.399], [7.973, 0.473, 17.639], [6.598, 7.519, 19.068], [0.175, 9.125, 20.809], [5.423, 5.626, 20.815], [4.212, 3.87, 18.185], [0.221, 3.872, 22.764], [3.029, 3.872, 22.82], [4.028, 8.992, 16.883], [8.048, 1.979, 13.794], [0.051, 2.168, 18.705], [6.576, 3.966, 19.155], [6.838, 0.37, 21.299], [5.104, 3.933, 15.098], [9.145, 9.359, 17.191], [5.984, 0.446, 14.672], [3.029, 0.371, 22.821], [2.715, 7.455, 17.609], [0.174, 2.126, 20.807], [2.702, 9.121, 21.006], [0.557, 9.032, 14.388], [9.425, 5.621, 22.394], [6.838, 3.872, 21.298], [5.423, 2.126, 20.814], [2.392, 0.364, 17.171], [7.623, 4.486, 15.097], [3.028, 7.371, 22.819], [10.456, 9.055, 18.702], [2.701, 5.621, 21.008], [2.483, 3.973, 15.228], [0.749, 3.512, 15.719], [5.932, 5.713, 15.305], [6.683, 2.209, 17.248], [8.916, 4.693, 14.105], [10.035, 3.61, 14.352], [6.622, 9.362, 17.103], [7.481, 0.225, 13.599], [4.778, 8.609, 13.537], [9.616, 2.172, 14.007], [0.159, 1.117, 14.147], [4.111, 7.407, 18.99], [1.44, 9.043, 17.282], [3.318, 4.52, 16.719], [1.897, 5.671, 17.333], [6.816, 7.604, 12.092], [4.984, 6.056, 13.514], [4.02, 4.343, 13.569], [6.652, 3.115, 14.224]]}, "structure_after_r2SCAN": {"cell_angstrom": [10.5, 10.5, 28.0], "elements": "O O Si Si O O O O O Si O O O Si Si Si O O Si O Si O O Si O Si O Si O O O O O O O Si Si O Si O Si Si Si O O O Si Si O Si O O O O Si O O Si O O O O O O Si O O O O O Si O Hf O O O O Hf Hf Hf O O O O O Hf O Hf O Hf O O O O Hf Hf O O Hf O O O Hf Hf Hf O O O O Hf O O Hf O O Hf Hf O O O O O O O O Hf O Hf O O O O Hf O O O Hf Hf O Hf O O Hf O O Ga Ga O Be O O Ga O Be O O O Ga O O O Ga Ga", "tags": "0101110001010011111010110011101101100000001000010100000110111011010100112212122211112121211122221212111212221122211211221221111211121221222112121111111111111111111", "positions_angstrom": [[4.548, 9.423, 6.219], [9.866, 3.467, 9.287], [1.286, 8.733, 8.828], [0.701, 2.591, 9.647], [5.675, 3.826, 12.764], [3.352, 1.022, 10.52], [8.358, 1.677, 8.389], [8.595, 7.397, 7.682], [8.01, 4.345, 7.494], [4.182, 6.431, 10.207], [7.079, 8.586, 5.729], [0.708, 1.525, 10.863], [4.397, 6.359, 8.606], [4.321, 5.8, 7.109], [5.368, 7.876, 12.378], [1.317, 10.996, 13.921], [8.795, 8.638, 10.022], [8.243, 10.087, 14.416], [9.528, 9.038, 14.12], [0.946, 1.65, 8.371], [9.338, 7.374, 9.132], [2.76, 8.645, 8.14], [5.872, 1.09, 9.578], [6.05, 4.135, 11.177], [8.089, 6.135, 5.503], [7.242, 4.876, 6.15], [0.175, 4.842, 11.371], [4.441, 1.862, 9.678], [2.523, 0.873, 14.952], [6.336, 0.711, 5.247], [4.395, 7.813, 11.066], [2.638, 6.024, 10.513], [6.229, 2.314, 7.286], [8.613, 5.707, 12.635], [2.679, 4.33, 12.41], [0.662, 1.818, 6.76], [0.393, 9.435, 6.153], [3.767, 2.085, 8.221], [6.037, 2.273, 5.689], [2.039, 2.406, 6.184], [8.977, 3.139, 7.958], [6.831, 1.205, 8.287], [1.916, 0.416, 10.99], [0.237, 0.528, 5.854], [6.647, 10.227, 7.666], [4.456, 2.57, 5.548], [3.451, 2.866, 6.804], [8.192, 8.959, 11.5], [1.895, 8.942, 5.711], [1.808, 4.749, 11.115], [9.952, 2.892, 6.675], [6.951, 3.549, 5.177], [3.434, 4.455, 7.086], [9.718, 8.455, 5.56], [8.378, 7.651, 6.095], [4.984, 3.231, 10.347], [1.908, 3.622, 9.931], [3.227, 8.516, 6.566], [7.782, 10.529, 11.64], [9.346, 7.828, 15.177], [2.041, 10.568, 12.543], [3.613, 6.975, 6.239], [7.667, 4.053, 10.926], [5.427, 5.592, 10.852], [6.135, 9.835, 6.169], [8.865, 6.064, 9.92], [0.512, 7.299, 9.005], [9.391, 8.629, 12.565], [0.296, 9.447, 7.766], [5.799, 5.492, 6.543], [9.008, 5.116, 11.211], [1.484, 9.581, 10.178], [1.962, 1.161, 20.99], [5.797, 9.915, 20.511], [9.778, 7.913, 18.152], [0.593, 1.165, 22.463], [1.71, 8.143, 18.887], [9.799, 2.911, 22.091], [1.961, 8.161, 20.989], [9.799, 9.909, 22.093], [1.667, 4.574, 18.92], [9.498, 2.792, 16.843], [6.899, 1.16, 18.887], [4.751, 6.755, 16.55], [5.842, 8.164, 22.469], [8.26, 8.341, 16.748], [8.654, 1.161, 22.519], [5.834, 6.496, 18.363], [3.074, 2.911, 20.707], [0.555, 6.225, 18.328], [1.656, 2.911, 16.703], [6.667, 8.053, 15.313], [0.594, 8.164, 22.464], [8.653, 4.662, 22.518], [4.546, 9.91, 22.094], [7.21, 8.161, 20.996], [7.439, 6.398, 17.116], [0.546, 6.417, 20.506], [5.812, 9.879, 14.979], [8.322, 2.911, 20.707], [4.471, 1.39, 17.928], [1.711, 1.203, 18.76], [8.413, 4.562, 17.137], [1.961, 4.661, 20.99], [5.603, 9.961, 18.361], [8.653, 8.16, 22.52], [5.842, 1.163, 22.468], [8.322, 6.412, 20.706], [9.596, 4.637, 18.77], [5.657, 2.998, 18.406], [8.324, 9.91, 20.707], [5.842, 4.663, 22.47], [4.546, 6.411, 22.096], [10.342, 5.368, 16.565], [9.68, 1.165, 18.822], [4.546, 2.91, 22.096], [8.351, 1.211, 17.365], [6.944, 8.306, 18.734], [0.547, 9.916, 20.507], [5.796, 6.416, 20.512], [4.507, 4.588, 17.991], [0.593, 4.662, 22.462], [3.401, 4.662, 22.518], [4.396, 9.725, 16.497], [8.252, 2.609, 13.583], [0.409, 2.961, 18.423], [6.92, 4.666, 18.86], [7.211, 1.16, 20.996], [5.16, 4.503, 15.121], [9.445, 10.076, 16.91], [6.182, 1.33, 14.366], [3.402, 1.161, 22.518], [3.078, 8.198, 17.292], [0.546, 2.916, 20.505], [3.075, 9.912, 20.703], [0.485, 9.674, 14.408], [9.798, 6.411, 22.092], [7.21, 4.662, 20.996], [5.795, 2.916, 20.512], [2.707, 1.132, 16.886], [7.67, 4.959, 14.977], [3.4, 8.161, 22.517], [10.793, 9.791, 18.404], [3.074, 6.412, 20.705], [2.663, 4.839, 14.97], [0.968, 4.306, 15.467], [6.149, 6.274, 15.037], [6.978, 2.919, 16.876], [8.922, 5.137, 13.972], [10.167, 4.203, 14.217], [6.938, 10.14, 16.836], [7.718, 0.915, 13.195], [5.055, 9.16, 13.332], [9.789, 2.782, 13.807], [0.258, 1.672, 13.804], [4.452, 8.227, 18.702], [1.799, 9.808, 17.036], [3.642, 5.195, 16.47], [2.227, 6.423, 17.064], [6.905, 8.018, 11.872], [5.098, 6.544, 13.411], [4.052, 4.774, 13.502], [6.612, 3.312, 14.367]]}, "run_times": ["melt and quench of 2 cells with the learned potential PET-MAD, 64 runs (163 atoms): 2,956 to 6,486 s each on 4 vCPUs (AMD EPYC).", "r²SCAN relaxation, 128 runs (163 atoms): 114 to 1,093 s each on 16 vCPUs (AMD EPYC, Intel Xeon).", "HSE06 single point, 4 runs (163 atoms): 380 to 1,127 s each on 16 vCPUs (AMD EPYC, Intel Xeon)."]}